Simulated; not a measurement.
{"formula": "La2PdScO6", "space_group": "C2/m", "property": "magnetic ordering temperature, exchange couplings and magnons", "method": {"name": "r²SCAN fit to collinear orders' energies, with a classical Monte Carlo", "program": "The DFT code and UppASD 6.0.2", "known_error": "On insulators in our tests, it came within a quarter of the measured ordering temperature for 8 of 17, and was mostly too high."}, "notes": ["These values belong to the calculated collinear order, which may well not be the real one, and another order would have others.", "The couplings are from the energies of collinear orders, with the relaxed crystal held. 18 runs were made, in cells of up to 40 atoms. The k-meshes have 16 to 36 points.", "The model leaves out anisotropy, which can hold a collinear order against a small gain.", "The Curie–Weiss temperature is much rougher than an ordering temperature, and can have the wrong sign where couplings compete.", "A coupling's neighbours are the number of such pairs that an atom of its first site has, on average.", "With the same couplings, quantum spins S would have mean-field and Curie–Weiss temperatures (S + 1)/S times as large as these classical ones.", "The remaining notes are on the crystal's structure and ground state.", "r²SCAN can choose the wrong magnetic order, or give one to a crystal that really has none."], "caution": "Some of these results are doubtful; see the notes after them.", "values": {"neel_temperature_K": null, "mean_field_temperature_K": null, "curie_weiss_temperature_K": -45, "model_keeps_the_order": false, "magnon_bandwidth_meV": null, "mean_spins_with_what_they_induce_μB": {"Pd": 1.0}, "chief_couplings": [{"pair": "Pd–Pd", "distance_Å": 5.57, "neighbours": 2, "spins": "opposed", "J_meV": -0.02}, {"pair": "Pd–Pd", "distance_Å": 5.75, "neighbours": 4, "spins": "half opposed", "J_meV": -0.25}, {"pair": "Pd–Pd", "distance_Å": 5.83, "neighbours": 4, "spins": "half opposed", "J_meV": -0.19}, {"pair": "Pd–Pd", "distance_Å": 7.94, "neighbours": 4, "spins": "opposed", "J_meV": -0.06}, {"pair": "Pd–Pd", "distance_Å": 8.42, "neighbours": 2, "spins": "opposed", "J_meV": -4.74}]}, "structure": {"cell": {"a": 10.051, "b": 5.572, "c": 5.657, "beta": 123.13}, "sites": [["La", "4i", 0.2538, 0, 0.7693], ["Pd", "2a", 0, 0, 0], ["Sc", "2d", 0, 0.5, 0.5], ["O", "4i", 0.263, 0, 0.3677], ["O", "8j", 0.0613, 0.2477, 0.8151]], "relaxed_in": "r²SCAN", "starting_structure": "a calculated one from the Alexandria database"}, "ground_state": {"method": "r²SCAN", "program": "dft", "energy_above_hull_meV_per_atom": 66, "magnetic_order": "antiferromagnetic"}, "notes_on_the_results": {"notes": ["They are fitted to E = −Σ J e·e over pairs of unit vectors, so a positive J favours parallel spins. There are 6 couplings, out to 8.4 Å, which take in those of longer bonds. Of the couplings, 1 is too small to tell from none, and taken as none. The fit misses the energies by 0.02 meV per spin, where those energies span 11 meV per spin.", "All of one atom's couplings add up to: Pd +9.76 meV. In such a sum each counts as positive where it favours this order. In the model, parallel spins lie 11 meV per spin above this order, with the structure held.", "Cooled in UppASD, the model ends in another collinear order, 0.08 meV per spin below this order. That gain is 1.7% of the cooled state's energy. In that state the Pd–Pd pairs at 5.75 Å that are parallel in this order have a mean cosine of −1.00, and the Pd–Pd pairs at 5.83 Å that are opposed in this order have a mean cosine of +1.00.", "In a classical Monte Carlo (UppASD) the cooled state orders at 11 K, against 38 K in mean field. Since that state isn't the collinear order that was calculated, neither of its temperatures is given as a value. In two directions or three the order has next to no stiffness against a slow twist, since its couplings are weak there, or cancel. The Monte Carlo's figure then rests on what little holds the order together, and on the shape of the sample that was simulated, so it isn't given as a value. Whether and where the real crystal orders would also depend on quantum fluctuations and on the anisotropy, which is left out.", "The remaining notes are on the crystal's structure and ground state.", "Without a U, the gap in r²SCAN of a compound with moments on an open d shell can be several times too narrow."]}, "run_times": {"this_property": ["r²SCAN single point, 12 runs (spin-polarised): from 9 s (20 atoms, 32 k-points) to 21 s (40 atoms, 16 k-points) on 16 vCPUs (AMD EPYC), summing to 2.5 min.", "r²SCAN single point, 6 runs (20 atoms, spin-polarised): from 13 s (32 k-points) to 22 s (36 k-points) on 4 vCPUs (AMD EPYC), summing to 1.8 min.", "UppASD, classical Heisenberg Monte Carlo temperature scan with the model's ground state (2 spins and 16 couplings per cell, supercells of some thousands of spins): 29 s on 16 vCPUs (AMD EPYC).", "Together these used 56 vCPU-minutes."]}}